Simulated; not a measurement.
{"formula": "LaCo5", "space_group": "Imma", "property": "surface energy and work function", "of": {"face": "(0 1 1)", "terminations": ["La, with 2 Co at 0.12 Å beneath it as cut", "Co, with Co at 0.40 Å and 4 Co at 0.91 Å beneath it as cut"]}, "method": {"name": "r²SCAN on a slab", "program": "dft", "known_error": "In our r²SCAN tests on four faces of Fe and Ni, work functions were 0.25 to 1.0 eV too low, and Fe's mean surface energy matched measurement; other magnets' are untested."}, "notes": ["The slab was started in the crystal's magnetic order, and no other was tried at the face.", "The surface stress is rough: in our test on one face of a metal, it went from 0.8 to 1.9 N/m with the mesh and the thickness.", "The moments are sizes, for each element's outermost atoms, however deep those lie. Each is within a sphere whose radius is about 0.4 of its atom's shortest bond, so a change in that bond at the face changes the value by that alone.", "The cut breaks 35.1 La–Co (2.84 to 3.31 Å) and 22.6 Co–Co (2.38 to 2.61 Å) bonds per nm², for the two new faces together.", "The slab's two sides differ, so its energy and stress are their means, and any pair of numbers is in the order of the terminations.", "The slab is bare and stoichiometric. A learned potential (PET-OMat) chose its cut and starting positions, from which r²SCAN relaxed it, with its middle held. A reconstruction may have been missed, and no other thickness was tried.", "The remaining notes are on the crystal's structure and ground state.", "r²SCAN puts the magnetic metals Cr, Fe and Co too low in energy beside many of their compounds, so one that has been made can seem unstable, most of all where that element is among its competing phases.", "r²SCAN can give a metal moments that are too large, or that the real one lacks, and can choose the wrong order."], "values": {"mean_surface_energy_J_per_m2": 1.56, "work_function_eV": [2.72, 4.86], "mean_tensile_surface_stress_averaged_over_directions_N_per_m": 2.4, "outer_atoms_move_out_from_slab_middle_A": [{"La": 0.07}, {"Co": -0.24}], "moment_within_spheres_of_topmost_atoms_μB": [{"Co": 1.87}, {"Co": 2.05}], "their_moment_within_spheres_in_the_crystal_μB": [{"Co": 1.84}, {"Co": 1.79}]}, "structure": {"cell": {"a": 7.782, "b": 8.913, "c": 5.07}, "sites": [["La", "4e", 0, 0.25, 0.7221], ["Co", "4c", 0.25, 0.25, 0.25], ["Co", "8f", 0.2561, 0, 0], ["Co", "8h", 0, 0.0885, 0.2051]], "relaxed_in": "r²SCAN", "starting_structure": "a calculated one from the Materials Project", "slab": {"atoms": 36, "thickness_A": 13.2, "surface_cell": {"a": 6.44, "b": 6.44, "gamma": 105.6}}}, "ground_state": {"method": "r²SCAN", "program": "dft", "energy_above_hull_meV_per_atom": 65, "magnetic_order": "ferromagnetic"}, "notes_on_the_results": {"notes": ["Another cut of this face gives 1.58 J/m², as the mean of its two sides.", "Another cut of this face gives 1.6 J/m².", "The remaining notes are on the crystal's structure and ground state.", "The crystal's relaxation began in space group Imm2 with 12 atoms in the primitive cell, and ended within 0.03 Å of the higher symmetry of space group Imma."]}, "run_times": {"this_property": ["The learned potential PET-OMat, first guess at the structure, which DFT may not use (12 atoms): 8 s on 4 vCPUs (Intel Xeon).", "The learned potential PET-OMat, screening and relaxations of candidate slabs, 3 runs (at most 96 atoms): from 58 s (1 face) to 3.9 min (12 faces) on 16 vCPUs (AMD EPYC), summing to 6.0 min.", "r²SCAN relaxation in a fixed cell, 6 runs (spin-polarised, cell with vacuum): from 4.1 min (36 atoms, 36 k-points, 7 steps) to 24 min (48 atoms, 24 k-points, 20 steps) on 16 vCPUs (AMD EPYC), summing to 59 min.", "r²SCAN single point, 12 runs (spin-polarised): from 1.8 min (12 atoms, 1,215 k-points) to 14 min (72 atoms, 45 k-points, cell with vacuum) on 16 vCPUs (AMD EPYC), summing to 59 min.", "Together these used 33 vCPU-hours.", "These runs were for 6 cuts of its faces together."]}}